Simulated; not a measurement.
{"formula": "BiIrTe", "space_group": "P2_13", "property": "piezoelectric response", "method": {"name": "r²SCAN, from the Berry phases and stresses of strained cells, the Born charges and the vibrations at Γ, at 0 K", "program": "dft", "known_error": "In our tests of r²SCAN on three crystals like wurtzite, d₃₃ was 2 to 20% from the measured one, and a soft crystal's coefficients, or those whose electrons' and atoms' parts largely cancel, can be much further off."}, "notes": ["The coefficients are the independent ones of one domain, in Voigt's notation, with x along a and y in the plane of a and b. e is for a held strain, and d for a free crystal. Both change sign in the inverted crystal.", "The values leave out spin–orbit coupling.", "The remaining notes are on the crystal's structure and ground state.", "With spin–orbit coupling a gap in r²SCAN is usually too narrow, so it needn't be nearer the real one than the gap without."], "caution": "The crystal's structure or ground state is in some doubt; see the notes after the results.", "structure": {"cell": {"a": 6.568}, "sites": [["Bi", "4a", 0.3688, 0.3688, 0.3688], ["Ir", "4a", 0.0067, 0.0067, 0.0067], ["Te", "4a", 0.6254, 0.6254, 0.6254]], "relaxed_in": "r²SCAN", "starting_structure": "a calculated one from the Alexandria database"}, "values": {"largest_longitudinal_e_C_per_m2": 0.16, "largest_longitudinal_d_pC_per_N": 1.2, "largest_shear_d_pC_per_N": 2.1, "size_of_hydrostatic_d_pC_per_N": 0.0, "largest_longitudinal_g_mV_m_per_N": 4.4, "largest_thickness_coupling_k2_percent": 0.0, "largest_shear_thickness_coupling_k2_percent": 0.1, "largest_clamped_film_e31f_C_per_m2": 0.16, "largest_harvesting_figure_GPa": 0.1, "e_C_per_m2": {"e14": -0.14}, "d_pC_per_N": {"d14": -2.1}, "elastic_constants_GPa": {"C11": 242, "C12": 59.4, "C44": 65.1}}, "ground_state": {"method": "r²SCAN", "program": "dft", "energy_above_hull_meV_per_atom": 0, "magnetic_order": "none"}, "notes_on_the_results": {"notes": ["The longitudinal e is largest in size along [111], at −0.16 C/m². Of that, −0.03 comes from the electrons with the atoms held, and −0.13 from the atoms' shifts, to which the vibration at 131 cm⁻¹ (65% Ir, 22% Bi and 12% Te, by kinetic energy) gives −0.19.", "A plate's most nearly longitudinal thickness vibration has a coupling k² of under 0.1%, however the plate is cut. A shear thickness vibration's k² is up to 0.1%, with the normal along (x, y, z) = (0.71, 0.00, 0.71). Its motion is along (x, y, z) = (0.00, 1.00, 0.00), with an e of 0.14 C/m² in size and a stiffness at zero field of 65.1 GPa. The static permittivity along that normal is 30.8.", "In a film that its substrate holds in the plane, the transverse coefficient e₃₁,f, which is the charge on its faces for a stretch in the plane, is up to 0.16 C/m² in size, with the film's normal along (x, y, z) = (0.40, 0.40, 0.83). With that normal, e₃₁,f is +0.16 C/m² for a stretch along (x, y, z) = (0.71, −0.71, 0.00), against +0.04 for one across that. Of the +0.16, +0.04 comes from the electrons with the atoms held, and +0.12 from the atoms' shifts, to which the vibration at 131 cm⁻¹ (65% Ir, 22% Bi and 12% Te, by kinetic energy) gives +0.19. The harvesting figure e₃₁,f²/ε is up to 0.10 GPa, with the normal along (x, y, z) = (0.40, 0.40, 0.83), where the film's relative permittivity is 30.8.", "In size, the largest longitudinal d is 1.2 pC/N, along [111]. The largest voltage coefficient g of a plate with electrodes on its faces, which is d over the free crystal's permittivity, both along its normal, is 4.4 mV m/N, along [111]. The largest shear coefficient of any cut is 2.1 pC/N in size, with the field along [001], and the shear in the plane normal to the field. The crystal isn't polar, so an equal pressure on all sides gives no polarisation.", "The remaining notes are on the crystal's structure and ground state.", "Without spin–orbit coupling, a narrow gap in r²SCAN of a compound of Sb, Te, Hg or Tl can be too wide as well as too narrow."]}, "run_times": {"this_property": ["r²SCAN DFPT Γ-point phonons, permittivity and Born charges with their ground state (12 atoms, 5×5×5 k-mesh, further k-points of its own for the field's response): 58 s on 16 vCPUs (AMD EPYC).", "r²SCAN single point with Berry-phase polarisation (12 atoms, 7×7×7 k-mesh): 27 s on 4 vCPUs (Intel Xeon).", "r²SCAN single point with Berry-phase polarisation, 2 runs (12 atoms, 7×7×7 k-mesh): 20 to 25 s each on 16 vCPUs (AMD EPYC).", "Together these used 29 vCPU-minutes."]}}